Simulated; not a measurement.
{"formula": "La2CoSi3", "space_group": "P6/mmm", "property": "phonon-limited electrical resistivity", "method": {"name": "An attempt at harmonic phonons and their coupling to each spin's electrons by linear response in PBEsol, without spin–orbit coupling", "program": "dft", "known_error": "It leaves out magnons and disorder of the spins, and in our tests it gave 0.24 to 0.79 times the measured resistivities of seven magnets that are ordered at 300 K, and Fe's current a polarisation of 21%, against 77% measured in a film (arXiv:2412.20531)."}, "notes": ["It's in PBEsol since we don't run r²SCAN's linear response on magnets."], "caution": "The crystal's structure or ground state is in some doubt; see the notes after the results.", "values": {"resistivity_300K_microohm_cm": null}, "structure": {"cell": {"a": 8.142, "c": 4.402}, "sites": [["La", "1a", 0, 0, 0], ["La", "3f", 0.5, 0, 0], ["Co", "2d", "1/3", "2/3", 0.5], ["Si", "6m", 0.1712, 0.3424, 0.5]], "relaxed_in": "r²SCAN", "starting_structure": "a guess, made by putting other elements into a structure that a learned potential had relaxed, and scaling its cell"}, "ground_state": {"method": "r²SCAN", "program": "dft", "energy_above_hull_meV_per_atom": 0, "magnetic_order": "antiferromagnetic"}, "notes_on_the_results": {"notes": ["No value is given. PBEsol loses its moments, so the response would be of another state than the ground state's. Either state may be the real one.", "The remaining notes are on the crystal's structure and ground state.", "Only some starts reach its moments, and DFT often gives such a metal moments that the real one lacks, so this one's may not be real.", "In its magnetic order, a distortion shifts atoms by up to 0.01 Å, which is averaged out in the structure that is given."]}, "run_times": {"this_property": ["PBEsol single point (24 atoms, 24 k-points, spin-polarised): 30 s on 4 vCPUs (AMD EPYC).", "PBEsol single point, 2 runs (24 atoms, 180 k-points): 25 s and 42 s (spin-polarised) on 16 vCPUs (Intel Xeon).", "PBEsol relaxation (24 atoms, 84 k-points, 6 steps): 16 s on 16 vCPUs (Intel Xeon).", "Together these used 24 vCPU-minutes."]}}